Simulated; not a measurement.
{"formula": "Y5Ge3", "space_group": "P6_3/mcm", "property": "surface energy and work function", "of": {"face": "(1 0 -1 0)", "terminations": ["YGe, with Y at 1.79 Å beneath it as cut", "Y, with Y at 0.66 Å and Ge at 1.11 Å beneath it as cut"]}, "method": {"name": "r²SCAN on a slab", "program": "dft", "known_error": "In our r²SCAN tests, work functions were 0.2 eV too low on average and up to 0.7 (37 faces of 16 crystals), and five elements' mean surface energies within 21% of measurement; compounds' are untested."}, "notes": ["The surface stress is rough: in our test on one face of a metal, it went from 0.8 to 1.9 N/m with the mesh and the thickness.", "The cut breaks 14.6 Y–Ge (2.92 to 3.07 Å) and 14.6 Y–Y (3.58 to 3.66 Å) bonds per nm², for the two new faces together.", "The slab's two sides differ, so its energy and stress are their means, and any pair of numbers is in the order of the terminations.", "The slab is bare and stoichiometric. A learned potential (PET-OMat) chose its cut and starting positions, from which r²SCAN relaxed it, with its middle held. A reconstruction may have been missed, and no other thickness was tried."], "structure": {"cell": {"a": 8.496, "c": 6.442}, "sites": [["Y", "4d", "1/3", "2/3", 0], ["Y", "6g", 0.2429, 0, 0.25], ["Ge", "6g", 0.6069, 0, 0.25]], "relaxed_in": "r²SCAN", "starting_structure": "a calculated one from the Materials Project", "slab": {"atoms": 32, "thickness_A": 14.7, "surface_cell": {"a": 6.44, "b": 8.5, "gamma": 90.0}}}, "values": {"mean_surface_energy_J_per_m2": 1.37, "work_function_eV": [3.0, 2.93], "mean_tensile_surface_stress_averaged_over_directions_N_per_m": 0.9, "outer_atoms_move_out_from_slab_middle_A": [{"Y": 0.09, "Ge": -0.13}, {"Y": -0.15}]}, "ground_state": {"method": "r²SCAN", "program": "dft", "energy_above_hull_meV_per_atom": 0, "magnetic_order": "none"}, "run_times": {"this_property": ["The learned potential PET-OMat, first guess at the structure, which DFT may not use (16 atoms): 11 s on 4 vCPUs (Intel Xeon).", "The learned potential PET-OMat, screening and relaxations of candidate slabs, 3 runs (at most 112 atoms): from 49 s (1 face) to 4.1 min (12 faces) on 16 vCPUs, summing to 5.8 min.", "r²SCAN relaxation in a fixed cell, 6 runs (cell with vacuum): from 54 s (32 atoms, 25 k-points, 5 steps) to 85 min (96 atoms, 12 k-points, 7 steps) on 16 vCPUs (AMD EPYC), summing to 1.8 h.", "r²SCAN single point, 9 runs: from 18 s (16 atoms, 539 k-points) to 4.9 min (48 atoms, 42 k-points, cell with vacuum) on 16 vCPUs (AMD EPYC), summing to 15 min.", "r²SCAN single point (96 atoms, 24 k-points, cell with vacuum): 6.9 min on 32 vCPUs (AMD EPYC).", "Together these used 38 vCPU-hours.", "These runs were for 6 cuts of its faces together."]}}